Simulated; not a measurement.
{"formula": "Ba3IrIn2", "space_group": "C2/c", "property": "electric field gradients and quadrupole couplings", "method": {"name": "r²SCAN", "program": "dft", "known_error": "These runs use's own PAW data, which differ from the ground state's."}, "notes": ["The gradients are for atoms at rest. Vzz is the tensor's principal value of largest size. A coupling is the size of eQVzz/h, for the isotope's tabulated quadrupole moment Q (Stone, IAEA, INDC(NDS)-0833, 2021). A site's number counts its element's sites in the structure's order.", "Spin–orbit coupling is left out, which can move the gradients at and beside Ir and In. In our tests it moved some heavy elements' by next to nothing, and Bi's in Bi₂Se₃ by over half."], "caution": "Some of these results are doubtful; see the notes after them.", "values": {"sites": {"Ba1": {"Vzz_1e21_V_per_m2": -4.49, "asymmetry": 0.9, "isotope": "137Ba", "quadrupole_coupling_size_MHz": 25.6, "highest_NQR_line_MHz": 14.4}, "Ba2": {"Vzz_1e21_V_per_m2": -6.37, "asymmetry": 0.84, "isotope": "137Ba", "quadrupole_coupling_size_MHz": 36.4, "highest_NQR_line_MHz": 20.2}, "Ir": {"Vzz_1e21_V_per_m2": -43.2, "asymmetry": 0.1, "Vzz_axis": "at 18° to its shortest bond (to In)", "isotope": "191Ir", "quadrupole_coupling_size_MHz": 852, "highest_NQR_line_MHz": 427}, "In": {"Vzz_1e21_V_per_m2": -18.5, "asymmetry": 0.23, "isotope": "115In", "quadrupole_coupling_size_MHz": 345, "highest_NQR_line_MHz": 57.2}}}, "structure": {"cell": {"a": 11.602, "b": 10.997, "c": 7.418, "beta": 107.29}, "sites": [["Ba", "4e", 0, 0.0627, 0.25], ["Ba", "8f", 0.1501, 0.3817, 0.0431], ["Ir", "4e", 0, 0.7901, 0.25], ["In", "8f", 0.1589, 0.2851, 0.5773]], "relaxed_in": "r²SCAN", "starting_structure": "a calculated one from the Alexandria database"}, "ground_state": {"method": "r²SCAN", "program": "dft", "energy_above_hull_meV_per_atom": 89, "magnetic_order": "none"}, "notes_on_the_results": {"notes": ["By Löwdin's projections in the DFT code, Ir's d orbitals hold 8.25 electrons, and dxy + dx²−y² − (dxz + dyz)/2 − dz² is +0.15, with z along the axis of Vzz. These counts move charge from anions to cations, so they compare only between sites with like neighbours, and to about 0.03 electron. A positive imbalance makes Vzz more positive, but uneven p orbitals, which aren't counted, often outweigh it.", "The gradient at Ir is less sure than the known error says.", "At Ba1, Ba2 and In, a coarser mesh of k-points may change the gradient by up to a quarter, or by 0.04 × 10²¹ V/m² where it is small.", "Where the asymmetry is near 1, Vzz's sign and axis say little."]}, "run_times": {"this_property": ["r²SCAN single point with electric field gradients (12 atoms, 384 k-points): 2.0 min on 4 vCPUs (Intel Xeon).", "r²SCAN single point with electric field gradients on a coarser k-mesh as a check (12 atoms, 245 k-points): 2.3 min on 4 vCPUs (Intel Xeon).", "r²SCAN single point (12 atoms, 245 k-points): 36 s on 16 vCPUs (Intel Xeon).", "Together these used 27 vCPU-minutes."]}}